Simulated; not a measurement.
{"formula": "NaMoSbO5", "space_group": "P2_1/c", "property": "refractive index and optical absorption", "method": {"name": "r²SCAN by independent particles, moved to HSE06's gap, without excitons, local fields, phonons or spin–orbit coupling", "program": "dft", "known_error": "In our tests on 54 crystals with direct gaps over 1.2 eV, it missed the refractive index measured below the gap by 3% on average, while Abbe numbers were about a quarter too high, and absorption near the edge was often only half the measured."}, "notes": ["If p, d or f levels of Sb form a band edge, spin–orbit coupling mixes them, which can brighten a weak or forbidden transition, though not one that parity forbids.", "The onsets share the error of HSE06's gap. In our tests on 35 oxides of early transition metals to which it gave over 4 eV, HSE06's gap was always wider than the measured one, mostly an edge of absorption, by 1.0 eV on average.", "Coordinates of k are in the reciprocal axes of the conventional cell.", "The remaining notes are on the crystal's structure and ground state.", "In a wide-gap oxide of Ti, V, Nb, Ta, Mo or W, the gap in r²SCAN is typically 0 to 15% below the measured edge of absorption, by our tests."], "structure": {"cell": {"a": 8.567, "b": 10.89, "c": 5.636, "beta": 102.42}, "sites": [["Na", "4e", 0.0854, 0.1401, 0.0307], ["Mo", "4e", 0.2002, 0.5926, 0.0597], ["Sb", "4e", 0.4513, 0.1609, 0.8275], ["O", "4e", 0.0634, 0.6846, 0.1646], ["O", "4e", 0.1243, 0.5455, 0.7625], ["O", "4e", 0.2452, 0.0425, 0.7512], ["O", "4e", 0.3374, 0.2368, 0.0587], ["O", "4e", 0.3852, 0.6726, 0.0748]], "relaxed_in": "r²SCAN", "starting_structure": "a measured one from the Crystallography Open Database"}, "values": {"refractive_index_at_long_wavelengths": 1.97, "electronic_permittivity": 3.89, "refractive_index_at_589_nm": 2.03, "refractive_index_at_589_nm_by_polarisation": {"at 11° from c": 2.02, "along b": 2.04, "at 23° from a": 2.05}, "birefringence_at_long_wavelengths": 0.023, "birefringence_at_589_nm": 0.031, "abbe_number": 22, "onset_of_direct_absorption_at_1_per_μm_eV": 4.5, "onset_above_band_gap_eV": 0.13, "onset_of_direct_absorption_at_10_per_μm_eV": 4.51, "direct_absorption_at_589_nm_per_μm": 0, "efficiency_of_an_ideal_solar_cell_0.5_μm_thick_by_direct_absorption_percent": 0.0}, "ground_state": {"method": "r²SCAN", "program": "dft", "energy_above_hull_meV_per_atom": 0, "magnetic_order": "none"}, "notes_on_the_results": {"notes": ["Every transition is moved up by 0.79 eV, which makes the least direct gap 4.50 eV, as in HSE06. The band gap in HSE06 is 4.37 eV, and without phonons nothing is absorbed between the two.", "The transition across r²SCAN's least direct gap, at a point near k = (0.58, 0.3, −0.32), is weak: its Kane energy 2|p|²/m is 0.20 eV, as a mean over polarisations. The first transition at that point whose mean Kane energy is 1 eV or more lies 1.27 eV higher. But absorption is strong just above that gap, so the transition across the least direct gap doesn't describe the edge.", "Up to 12 eV, the mean ε₂, smoothed by 0.1 eV, has peaks of 2.9 at 4.9 eV, 6.4 at 6.1 eV and 5.5 at 8.7 eV."]}, "run_times": {"this_property": ["HSE06 single point with band energies (32 atoms, 12 k-points, bands at 8 k-points): 42 s on 16 vCPUs (AMD EPYC).", "r²SCAN single point with independent-particle optics (32 atoms, 36 k-points, 18-point k-mesh for the optics, 261 bands, k·p interpolation between the k-points): 41 s on 16 vCPUs (AMD EPYC).", "r²SCAN single point with independent-particle optics (32 atoms, 36 k-points, 1 k-point for the optics, 79 empty bands): 22 s on 16 vCPUs (AMD EPYC).", "Together these used 28 vCPU-minutes."]}}